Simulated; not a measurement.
{"material": "amorphous SiO₂/largely crystalline HfO₂ with an oxide layer of 50% Ga and 50% Mo", "family": "dipole layers between amorphous silica and largely crystalline hafnia", "design": {"dopant": "Ga", "codopant": "Mo", "share": 50}, "added_cations_1e14_per_cm2": {"Ga": 3.63, "Mo": 3.63}, "method": "Learned potentials made this structure. NEP89 quenched the two films, and PET-MAD relaxed them, and then, with every mass set to 25 u, melted the middle of the stack at 5000 K, held it at 3200 K for 4.5 ps, cooled it to 1400 K in 9 ps and then to 100 K, and relaxed it. r²SCAN at 500 eV (PAW, Γ point, dipole correction) then relaxed it for up to 12 steps, towards 0.12 eV/Å. Atoms tagged 0 stayed where the potentials put them, and those tagged 2 moved as one body. The undoped stacks' and crystalline oxides' values were calculated beforehand in the DFT code, with the same PAW files. A threshold shift is the vacuum step of a blank, which is the same stack with a layer of HfO₂, less this stack's.", "check_against_measurements": "This method missed its check: for six elements, differences between mean shifts were 0.32 V off, where 0.25 was allowed and predicting no change gives 0.44. That supports a large change's direction, and not its size. The other quantities are unchecked. No measured shift was compared for Ga. No measured shift was compared for Mo.", "limits": "There is no silicon channel, gate metal or fixed charge, and the layer was put at the interface by hand. The potentials have no explicit long-range electrostatics. PET-MAD's energies favour large dipoles more than r²SCAN's do, so it probably exaggerates differences between layers. The slab's free faces can set its gap. The melt's height is fixed by an assumed volume for each oxide, which the added thickness mostly repeats.", "note": "This is one small glass. Its step scatters from glass to glass by 0.6 to 1.2 V, depending on the layer, so only the mean of many is a prediction. A state's shares are as the DFT code divides it among the atoms, and another division would give other shares.", "zero_of_the_shifts": "The blank only adds HfO₂ to HfO₂, which should shift nothing, yet its vacuum step lies 0.26 ± 0.05 V from that of the stack with no layer, for an unknown cause. So the zero of these shifts is unsure by about that much, and those from the blank were mostly more negative than the measured ones.", "threshold_shift_of_all_cells_V": {"mean": -0.004, "standard_error": 0.075, "cells": 128, "mean_from_the_stack_with_no_layer": 0.261}, "r2SCAN": {"vacuum_step_hafnia_less_silica_eV": -2.433, "slab_gap_eV": 1.912, "highest_filled_state_shares": {"O": 0.96, "Si": 0.03, "Hf": 0.01, "Mo": 0.0, "Ga": 0.0}, "lowest_empty_state_shares": {"O": 0.38, "Si": 0.0, "Hf": 0.02, "Mo": 0.58, "Ga": 0.02}, "threshold_shift_V": 0.506, "largest_force_left_eV_per_angstrom": 0.098, "dopants": {"Ga": {"effective_coordination_number": 3.7, "oxygen_bond_angstrom": 1.849, "share_of_its_oxygens_on_Si": 0.43, "share_of_its_oxygens_on_Hf": 0.5}, "Mo": {"effective_coordination_number": 3.92, "oxygen_bond_angstrom": 1.782, "share_of_its_oxygens_on_Si": 0.12, "share_of_its_oxygens_on_Hf": 0.56}}, "Si_O_Si_bridges": 41, "oxygens_on_one_Si": 14, "O_O_bonds": 0}, "structure_from_the_learned_potentials": {"cell_angstrom": [10.5, 10.5, 30.0], "elements": "O O O O Si O O Si Si Si O O Si O O O O Si Si O O O O O Si Si O Si O O O O O Si Si Si O Si Si Si Si O O O O O O Si O O O O O O O O O O Si Si Si O O Si O O Si O O O Si O O O O O Hf O O Hf O O O O Hf O O O O O O O Hf O Hf O Hf O O Hf O O Hf Hf Hf Hf O Hf Hf O O Hf O O Hf O O O O O O Hf Hf O Hf O O O O O Hf Hf Hf O O Hf O Hf O O Hf O O O O O O Mo O Ga O Ga Mo Ga O O O O O O O Mo O O O O O Mo O Ga", "tags": "10110100000110001001000101100101011111111000110110010101111011101001000121111222212212211111221112221112111221121212212121112112121222221221122211111111111111111111111111", "positions_angstrom": [[2.703, 6.718, 10.354], [8.428, 9.501, 7.568], [1.256, 2.558, 9.76], [8.542, 4.351, 11.109], [6.46, 1.243, 6.092], [2.685, 3.014, 14.63], [7.334, 5.438, 5.809], [0.918, 10.482, 6.606], [5.293, 10.36, 8.336], [8.407, 6.592, 6.267], [3.147, 2.494, 6.175], [7.997, 3.741, 13.538], [6.694, 9.654, 10.644], [2.041, 4.934, 6.145], [6.105, 4.55, 8.058], [6.341, 0.931, 7.684], [5.262, 10.082, 9.938], [0.314, 2.493, 8.418], [7.405, 8.448, 8.264], [2.279, 10.196, 9.964], [0.814, 1.424, 7.328], [8.409, 8.034, 5.436], [5.873, 8.886, 7.875], [4.759, 5.161, 10.358], [0.693, 5.272, 7.013], [4.784, 2.407, 11.276], [6.201, 2.95, 11.91], [3.574, 0.929, 6.22], [9.287, 2.164, 8.812], [5.082, 2.623, 9.683], [3.861, 0.274, 7.696], [3.281, 3.157, 11.418], [2.281, 0.068, 5.708], [0.872, 9.629, 9.445], [0.334, 5.479, 16.489], [9.993, 4.933, 11.615], [7.552, 9.49, 15.666], [1.197, 6.705, 9.757], [8.98, 1.177, 10.126], [7.821, 3.192, 12.033], [3.445, 9.423, 14.284], [7.872, 6.982, 7.759], [10.147, 10.115, 5.657], [5.003, 0.852, 5.422], [6.57, 9.23, 12.183], [0.556, 8.157, 9.998], [0.218, 3.897, 7.677], [5.836, 8.008, 13.017], [1.594, 1.41, 12.24], [9.927, 5.966, 6.242], [1.153, 6.205, 8.24], [4.889, 7.258, 11.909], [7.592, 0.254, 5.431], [4.476, 0.969, 11.892], [3.555, 4.084, 8.185], [7.563, 0.424, 10.156], [3.068, 5.517, 12.615], [6.896, 6.967, 13.676], [1.698, 2.806, 11.299], [6.264, 4.364, 6.427], [3.856, 6.136, 11.343], [10.187, 0.097, 10.029], [0.171, 5.674, 10.402], [4.898, 4.13, 9.099], [9.712, 5.893, 12.856], [6.743, 2.852, 5.977], [3.355, 4.049, 6.56], [0.657, 3.81, 12.023], [0.94, 9.397, 7.81], [4.732, 4.597, 5.871], [8.635, 9.6, 5.959], [7.417, 8.416, 9.874], [4.576, 9.546, 22.763], [0.129, 3.939, 17.151], [2.86, 6.197, 18.646], [4.476, 7.33, 17.148], [9.844, 4.699, 19.206], [7.344, 0.799, 24.523], [2.047, 9.544, 22.557], [0.804, 2.546, 24.145], [7.344, 7.802, 24.534], [8.224, 7.89, 20.807], [7.344, 4.294, 24.529], [4.901, 4.3, 24.571], [7.142, 9.761, 20.489], [4.901, 7.794, 24.574], [4.58, 2.548, 22.758], [9.725, 5.946, 15.476], [5.481, 6.937, 20.178], [5.428, 2.776, 15.798], [3.33, 4.358, 20.972], [3.747, 2.248, 18.709], [6.049, 2.546, 24.152], [9.823, 9.545, 22.766], [2.58, 2.583, 20.293], [2.683, 8.76, 15.568], [7.542, 2.579, 20.324], [4.902, 0.798, 24.574], [7.296, 6.054, 22.574], [6.048, 9.546, 24.155], [0.107, 6.367, 20.31], [1.694, 1.126, 16.651], [0.2, 2.019, 17.868], [0.799, 6.046, 24.148], [3.565, 2.123, 16.33], [1.809, 9.792, 20.382], [8.712, 4.362, 20.947], [3.461, 7.796, 23.042], [6.044, 6.047, 24.155], [9.88, 8.561, 17.037], [6.155, 1.111, 20.109], [8.708, 7.798, 23.056], [3.284, 0.727, 20.909], [7.294, 9.548, 22.57], [7.019, 5.821, 20.511], [4.578, 6.048, 22.755], [10.157, 4.3, 24.576], [2.653, 9.311, 18.614], [2.098, 7.799, 24.521], [5.295, 9.466, 19.504], [9.824, 6.05, 22.762], [2.037, 5.851, 20.444], [9.545, 7.702, 19.114], [1.168, 1.216, 19.468], [3.464, 4.297, 23.04], [3.278, 0.579, 14.672], [0.161, 6.261, 17.903], [2.051, 2.549, 22.557], [4.277, 5.474, 15.18], [2.098, 4.293, 24.514], [4.18, 7.847, 19.096], [3.466, 0.796, 23.04], [8.712, 4.298, 23.054], [10.158, 0.798, 24.574], [9.827, 2.55, 22.762], [0.803, 9.544, 24.147], [2.857, 7.852, 20.778], [8.715, 0.797, 23.052], [2.098, 0.794, 24.511], [1.828, 5.71, 15.773], [8.283, 5.602, 14.173], [2.048, 6.053, 22.561], [10.155, 7.794, 24.578], [7.3, 2.552, 22.568], [6.984, 2.675, 18.143], [7.933, 9.3, 18.6], [8.455, 0.719, 20.947], [3.646, 5.717, 16.832], [1.183, 3.999, 19.723], [2.783, 4.774, 14.188], [0.525, 10.342, 14.413], [3.016, 10.456, 11.549], [1.305, 1.319, 14.17], [2.711, 9.954, 16.898], [0.068, 9.16, 19.896], [7.633, 4.594, 16.046], [9.265, 2.732, 19.094], [5.372, 5.019, 17.691], [9.295, 0.938, 16.945], [3.149, 3.989, 17.106], [2.72, 9.266, 12.855], [8.613, 9.764, 16.94], [6.223, 4.066, 20.378], [8.238, 5.993, 18.885], [4.365, 0.364, 17.144], [0.101, 2.424, 14.594], [4.935, 8.775, 14.151], [6.388, 3.771, 16.927], [8.807, 1.941, 11.577], [4.725, 0.692, 19.01]]}, "structure_after_r2SCAN": {"cell_angstrom": [10.5, 10.5, 30.0], "elements": "O O O O Si O O Si Si Si O O Si O O O O Si Si O O O O O Si Si O Si O O O O O Si Si Si O Si Si Si Si O O O O O O Si O O O O O O O O O O Si Si Si O O Si O O Si O O O Si O O O O O Hf O O Hf O O O O Hf O O O O O O O Hf O Hf O Hf O O Hf O O Hf Hf Hf Hf O Hf Hf O O Hf O O Hf O O O O O O Hf Hf O Hf O O O O O Hf Hf Hf O O Hf O Hf O O Hf O O O O O O Mo O Ga O Ga Mo Ga O O O O O O O Mo O O O O O Mo O Ga", "tags": "10110100000110001001000101100101011111111000110110010101111011101001000121111222212212211111221112221112111221121212212121112112121222221221122211111111111111111111111111", "positions_angstrom": [[2.746, 6.763, 10.342], [8.428, 9.501, 7.568], [1.258, 2.537, 9.766], [8.59, 4.336, 11.065], [6.46, 1.243, 6.092], [2.877, 3.01, 14.621], [7.334, 5.438, 5.809], [0.918, 10.482, 6.606], [5.293, 10.36, 8.336], [8.407, 6.592, 6.267], [3.147, 2.494, 6.175], [8.058, 3.78, 13.503], [6.707, 9.662, 10.637], [2.041, 4.934, 6.145], [6.105, 4.55, 8.058], [6.341, 0.931, 7.684], [5.26, 10.075, 9.943], [0.314, 2.493, 8.418], [7.405, 8.448, 8.264], [2.282, 10.165, 9.974], [0.814, 1.424, 7.328], [8.409, 8.034, 5.436], [5.873, 8.886, 7.875], [4.773, 5.159, 10.357], [0.693, 5.272, 7.013], [4.81, 2.416, 11.278], [6.232, 2.966, 11.905], [3.574, 0.929, 6.22], [9.287, 2.164, 8.812], [5.094, 2.626, 9.687], [3.861, 0.274, 7.696], [3.296, 3.156, 11.418], [2.281, 0.068, 5.708], [0.872, 9.609, 9.445], [0.488, 5.464, 16.434], [10.043, 4.901, 11.582], [7.858, 9.445, 15.56], [1.237, 6.705, 9.749], [8.988, 1.17, 10.116], [7.857, 3.198, 12.006], [3.55, 9.409, 14.276], [7.872, 6.982, 7.759], [10.147, 10.115, 5.657], [5.003, 0.852, 5.422], [6.607, 9.241, 12.177], [0.552, 8.135, 10.001], [0.218, 3.897, 7.677], [5.908, 7.998, 12.996], [1.65, 1.39, 12.252], [9.927, 5.966, 6.242], [1.153, 6.205, 8.24], [4.94, 7.251, 11.909], [7.592, 0.254, 5.431], [4.506, 0.979, 11.897], [3.555, 4.084, 8.185], [7.56, 0.438, 10.151], [3.093, 5.526, 12.594], [6.976, 6.969, 13.649], [1.716, 2.785, 11.298], [6.264, 4.364, 6.427], [3.888, 6.156, 11.326], [10.187, 0.08, 10.024], [0.296, 5.606, 10.4], [4.898, 4.13, 9.099], [9.752, 5.918, 12.775], [6.743, 2.852, 5.977], [3.355, 4.049, 6.56], [0.667, 3.762, 12.046], [0.94, 9.397, 7.81], [4.732, 4.597, 5.871], [8.635, 9.6, 5.959], [7.427, 8.42, 9.875], [4.775, 9.546, 22.719], [0.291, 3.933, 17.118], [3.013, 6.247, 18.566], [4.748, 7.312, 17.128], [10.042, 4.698, 19.163], [7.544, 0.8, 24.479], [2.246, 9.544, 22.513], [1.004, 2.546, 24.101], [7.543, 7.802, 24.491], [8.431, 7.889, 20.763], [7.543, 4.295, 24.485], [5.1, 4.3, 24.528], [7.363, 9.748, 20.435], [5.1, 7.794, 24.53], [4.779, 2.548, 22.714], [9.902, 5.917, 15.396], [5.66, 6.916, 20.139], [5.636, 2.795, 15.798], [3.522, 4.364, 20.928], [3.943, 2.236, 18.67], [6.248, 2.547, 24.108], [10.022, 9.546, 22.722], [2.782, 2.59, 20.249], [2.822, 8.744, 15.581], [7.751, 2.579, 20.282], [5.102, 0.799, 24.53], [7.495, 6.055, 22.53], [6.247, 9.546, 24.111], [0.312, 6.354, 20.252], [1.908, 1.15, 16.689], [0.393, 2.02, 17.853], [0.998, 6.047, 24.104], [3.772, 2.129, 16.305], [2.001, 9.804, 20.349], [8.917, 4.373, 20.91], [3.66, 7.796, 22.999], [6.243, 6.047, 24.111], [10.14, 8.561, 17.012], [6.399, 1.109, 19.994], [8.908, 7.798, 23.012], [3.502, 0.733, 20.875], [7.493, 9.548, 22.526], [7.216, 5.823, 20.468], [4.777, 6.048, 22.711], [10.356, 4.3, 24.532], [2.878, 9.332, 18.6], [2.297, 7.8, 24.477], [5.497, 9.46, 19.514], [10.024, 6.05, 22.718], [2.237, 5.863, 20.393], [9.752, 7.695, 19.045], [1.358, 1.209, 19.474], [3.663, 4.298, 22.996], [3.42, 0.562, 14.677], [0.318, 6.256, 17.844], [2.25, 2.549, 22.513], [4.392, 5.564, 15.116], [2.297, 4.294, 24.47], [4.392, 7.851, 19.048], [3.665, 0.797, 22.996], [8.911, 4.299, 23.011], [10.357, 0.798, 24.53], [10.026, 2.55, 22.718], [1.002, 9.544, 24.103], [3.072, 7.843, 20.746], [8.914, 0.798, 23.008], [2.297, 0.794, 24.467], [1.989, 5.687, 15.754], [8.391, 5.633, 14.127], [2.247, 6.053, 22.517], [10.354, 7.795, 24.535], [7.499, 2.552, 22.524], [7.248, 2.76, 18.122], [8.13, 9.28, 18.525], [8.654, 0.713, 20.914], [3.837, 5.741, 16.792], [1.399, 4.004, 19.656], [2.895, 4.776, 14.172], [0.667, 10.38, 14.512], [3.078, 10.43, 11.523], [1.464, 1.326, 14.181], [2.902, 9.966, 16.878], [0.279, 9.136, 19.851], [7.8, 4.661, 16.006], [9.5, 2.712, 19.109], [5.563, 5.046, 17.669], [9.499, 0.928, 16.942], [3.386, 4.006, 17.076], [2.798, 9.272, 12.864], [8.854, 9.74, 16.879], [6.429, 4.065, 20.369], [8.429, 5.992, 18.846], [4.568, 0.354, 17.117], [0.303, 2.46, 14.635], [5.026, 8.747, 14.152], [6.59, 3.813, 16.904], [8.827, 1.932, 11.572], [4.921, 0.678, 18.975]]}, "run_times": ["melt and quench of 2 cells with the learned potential PET-MAD, 64 runs (170 atoms): 2,516 to 6,238 s each on 4 vCPUs (AMD EPYC, Intel Xeon).", "r²SCAN relaxation, 128 runs (170 atoms): 104 to 777 s each on 16 vCPUs (AMD EPYC, Intel Xeon).", "HSE06 single point, 4 runs (170 atoms): 717 to 987 s each on 16 vCPUs (AMD EPYC, Intel Xeon)."]}